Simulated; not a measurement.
{"formula": "RbLiBe2Cl6", "space_group": "R-3", "property": "electric field gradients and quadrupole couplings", "method": {"name": "r²SCAN+rVV10", "program": "dft", "known_error": "In our tests on 74 crystals, 83 quadrupole couplings of various elements lay typically 10% from the measured ones, and within 25% four times in five, though small ones can be far off."}, "notes": ["The gradients are for atoms at rest. Vzz is the tensor's principal value of largest size. A coupling is the size of eQVzz/h, for the isotope's tabulated quadrupole moment Q (Stone, IAEA, INDC(NDS)-0833, 2021).", "The remaining notes are on the crystal's structure and ground state.", "The gap of a halide in r²SCAN+rVV10 is typically 25 to 35% too narrow, by our tests."], "structure": {"cell": {"a": 6.505, "c": 20.875}, "sites": [["Rb", "3a", 0, 0, 0], ["Li", "3b", 0, 0, 0.5], ["Be", "6c", 0, 0, 0.2356], ["Cl", "18f", 0.0137, 0.4036, 0.9062]], "relaxed_in": "r²SCAN+rVV10", "starting_structure": "a calculated one from the Alexandria database"}, "values": {"sites": {"Rb": {"Vzz_1e21_V_per_m2": -1.05, "asymmetry": 0.0, "isotope": "87Rb", "quadrupole_coupling_size_MHz": 3.37, "highest_NQR_line_MHz": 1.69}, "Li": {"Vzz_1e21_V_per_m2": 0.011, "asymmetry": 0.0, "isotope": "7Li", "quadrupole_coupling_size_MHz": 0.011, "highest_NQR_line_MHz": 0.005}, "Be": {"Vzz_1e21_V_per_m2": 0.98, "asymmetry": 0.0, "isotope": "9Be", "quadrupole_coupling_size_MHz": 1.26, "highest_NQR_line_MHz": 0.63}, "Cl": {"Vzz_1e21_V_per_m2": 9.14, "asymmetry": 0.5, "Vzz_axis": "at right angles to c (towards a neighbouring Be)", "isotope": "35Cl", "quadrupole_coupling_size_MHz": 18.1, "highest_NQR_line_MHz": 9.4}}}, "ground_state": {"method": "r²SCAN+rVV10", "program": "dft", "energy_above_hull_meV_per_atom": 75, "magnetic_order": "none"}, "notes_on_the_results": {"notes": ["By Löwdin's projections, Cl's p orbital along the axis of Vzz holds 1.71 electrons, and the two across it 1.89 each on average. These counts move charge from anions to cations, so they compare only between sites with like neighbours, and to about 0.03 electron. In our tests an imbalance of under 0.2 electron followed the gradient poorly."]}, "run_times": {"this_property": ["r²SCAN+rVV10 single point with electric field gradients (10 atoms, 196 k-points): 17 s on 4 vCPUs (Intel Xeon).", "r²SCAN+rVV10 single point (10 atoms, 196 k-points): 27 s on 4 vCPUs (Intel Xeon).", "Together these used 2.9 vCPU-minutes."]}}